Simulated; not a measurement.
{"formula": "SnSb2Te4", "space_group": "Cmcm", "property": "orbital make-up of the electronic states", "method": {"name": "r²SCAN+rVV10, with Löwdin's projections of the states", "program": "our DFT code", "known_error": "In our tests on 61 crystals, our DFT code and VASP agreed within 0.05 eV on a centre and 1 point on a share nine times in ten, but another choice of orbitals often changes a share by 10 to 60% of itself, and typically moves a centre by 0.1 eV, or by 0.3 for an early metal's d and 0.7 for a metal's p."}, "notes": ["Our DFT code projects the states on free atoms' orbitals, made orthogonal by Löwdin's method, and our own script averages over energy, so counts and shares are approximate.", "A shell's centre is the mean energy of the middle 80% of its filled states, over all its element's atoms, and its marks are the means around their 10% and 90% points. Its count includes its share of the bonds, so a formally empty shell has one too.", "Energies are from the Fermi level, and states are counted down to −17 eV. A shell may have gaps between its marks, so its centre is a mean and needn't be a level. Weight in a distant band can pull a mark far out, and the centre too.", "Densities of states are of both spins, and are converged to about 5%, except beside narrow peaks and in dips. Those at the Fermi level are averaged over about 0.1 eV, so beside a steep edge they take in its tail.", "The rest of the states lies in shells that aren't named, such as most elements' outer s, or in no orbital, as between the atoms.", "These states are calculated without spin–orbit coupling, which would split Sb 5p, Sn 5p and Te 5p."], "caution": "The crystal's structure or ground state is in some doubt; see the notes after the results.", "structure": {"cell": {"a": 4.312, "b": 14.291, "c": 14.945}, "sites": [["Sn", "4c", 0, 0.0838, 0.25], ["Sb", "8f", 0, 0.3579, 0.0585], ["Te", "4a", 0, 0, 0], ["Te", "4c", 0, 0.4431, 0.25], ["Te", "8f", 0, 0.2744, 0.6232]], "relaxed_in": "r²SCAN+rVV10", "starting_structure": "a calculated one from the Alexandria database"}, "values": {"filled_shells": {"Sn 5s": {"electrons_per_atom": 1.9, "centre_eV": -6.3, "lower_mark_eV": -9.1, "upper_mark_eV": -1.3}, "Sn 5p": {"electrons_per_atom": 1.9, "centre_eV": null, "lower_mark_eV": null, "upper_mark_eV": -1.2}, "Sb 5s": {"electrons_per_atom": 1.9, "centre_eV": -9.0, "lower_mark_eV": -12.5, "upper_mark_eV": -1.9}, "Sb 5p": {"electrons_per_atom": 2.7, "centre_eV": null, "lower_mark_eV": null, "upper_mark_eV": -1.8}, "Te 5s": {"electrons_per_atom": 1.8, "centre_eV": -11.15, "lower_mark_eV": -12.5, "upper_mark_eV": -6.9}, "Te 5p": {"electrons_per_atom": 4.3, "centre_eV": -2.61, "lower_mark_eV": -5.9, "upper_mark_eV": -0.7}}, "states_at_the_fermi_level_per_eV_per_atom": 0.005, "mean_states_per_eV_per_atom_in_ranges_from_the_fermi_level": {"−1.5 to 0 eV": 0.62, "−0.3 to 0 eV": 0.094, "0 to 0.3 eV": 0.007, "0 to 1.5 eV": 0.35}, "shares_at_the_fermi_level_percent": {"Te 5p": 68, "Sb 5s": 14, "Sn 5p": 7, "Sb 5p": 6, "Te 5s": 1, "Sn 5s": 1, "the rest": 2}, "states_at_the_fermi_level_per_eV_per_atom_of_its_element": {"Sn 5s": 0.0, "Sn 5p": 0.002, "Sb 5s": 0.002, "Sb 5p": 0.001, "Te 5s": 0.0, "Te 5p": 0.006}}, "ground_state": {"method": "r²SCAN+rVV10", "program": "our DFT code", "energy_above_hull_meV_per_atom": 57, "magnetic_order": "none"}, "notes_on_the_results": {"notes": ["Part of Sn 5p lies far down, among the s bands, which pull its lower mark down to −9.9 eV, and can pull its centre too, which comes out at −3.34 eV, so neither is given as a value.", "Part of Sb 5p lies far down, among the s bands, which pull its lower mark down to −9.7 eV, and can pull its centre too, which comes out at −4.08 eV, so neither is given as a value.", "Within 1.5 eV of the Fermi level the density of states, per eV and atom and averaged over about 0.1 eV, is highest (0.94) at −1.40 eV. Within 1.5 eV of the Fermi level it is lowest (0.002) at +0.05 eV.", "The remaining notes are on the crystal's structure and ground state.", "Another structure of this formula, one from the Materials Project in space group R-3m, lies 56 meV per atom below the crystal.", "The ground state's bands, in r²SCAN+rVV10, touch or overlap only slightly, and that functional can close a real gap."]}, "run_times": {"this_property": ["Our DFT code, r²SCAN+rVV10 single point with density of states (14 atoms, 147 k-points, 1,280-point k-mesh for the density of states): 2.5 min on 16 vCPUs (Intel Xeon)."]}}